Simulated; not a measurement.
{"formula": "Er2Mg2Ru", "space_group": "I4/mmm", "property": "Mössbauer parameters", "of": {"nucleus": "99Ru"}, "method": {"name": "r²SCAN", "program": "our DFT code", "known_error": "In our tests its isomer shifts missed 11 measured ones by 0.06 mm/s on average, of a range of 1.9."}, "notes": ["The parameters are for atoms at rest. Velocities are for the γ ray of 89.4 keV. The coupling is eQVzz, for the excited level's tabulated quadrupole moment Q of +231 mb (Stone, IAEA, INDC(NDS)-0833, 2021).", "The isomer shift is against Ru metal, from the density at the nucleus by a straight line that is fitted to the measured shifts of 11 sites. Four of those are complex ions, which we calculated in salts of our own choice. We haven't compared this nucleus's calculated couplings with measured ones. Any hyperfine field from the 4f moments of Er is left out.", "The remaining notes are on the crystal's structure and ground state.", "Er is calculated as trivalent, with its 4f electrons held in the core, so their moment and levels are left out. Its PAW file is pslibrary's, regenerated with an added f projector that was set by agreement with VASP."], "structure": {"cell": {"a": 3.38, "c": 20.193}, "sites": [["Er", "4e", 0, 0, 0.4201], ["Mg", "4e", 0, 0, 0.2021], ["Ru", "2a", 0, 0, 0]], "relaxed_in": "r²SCAN", "starting_structure": "a calculated one from the Materials Project"}, "values": {"sites": {"Ru": {"isomer_shift_mm_per_s": -0.05, "quadrupole_coupling_mm_per_s": 0.45, "Vzz_1e21_V_per_m2": 5.83, "asymmetry": 0, "Vzz_axis": "along c"}}}, "ground_state": {"method": "r²SCAN", "program": "our DFT code", "energy_above_hull_meV_per_atom": 0, "magnetic_order_without_4f_moments": "none"}, "notes_on_the_results": {"notes": ["By Löwdin's projections, Ru's d orbitals hold 7.50 electrons, and dxy + dx²−y² − (dxz + dyz)/2 − dz² is −0.09, with z along the axis of Vzz. These counts move charge from anions to cations, so they compare only between sites with like neighbours, and to about 0.03 electron. A positive imbalance makes Vzz more positive, but uneven p orbitals, which aren't counted, often outweigh it."]}, "run_times": {"this_property": ["Our DFT code, r²SCAN single point with electric field gradients, 2 runs (5 atoms): 18 s (1,600 k-points) and 36 s (3,456 k-points) on 4 vCPUs (AMD EPYC).", "Our DFT code, r²SCAN single point (5 atoms, 1,125 k-points): 14 s on 4 vCPUs (AMD EPYC).", "Together these used 4.5 vCPU-minutes."]}}